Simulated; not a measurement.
{"formula": "InSe3", "space_group": "P1", "property": "Seebeck coefficient against doping and temperature", "of": {"carriers": "electrons"}, "method": {"name": "Boltzmann equation at a constant relaxation time, on r²SCAN's bands with spin–orbit coupling and without rVV10", "program": "The DFT code and BoltzTraP2 26.3.1", "known_error": "In our tests on 18 doped crystals with gaps under 1 eV in r²SCAN, it missed 76 measured coefficients by 24 μV/K in the median, and nine in ten by under 100."}, "notes": ["BoltzTraP2 interpolated the bands from 577 k-points that symmetry leaves distinct, and misses further points near the edges by about 1 meV.", "Each mass is that of one parabolic band with as many electrons and the same conductivity or Seebeck coefficient. Those are of the electrons alone, and count the undoped crystal's own among them.", "The values without an axis are for grains of all orientations side by side. In so low a symmetry the axes are the conductivity's principal ones, which are found anew at each doping and temperature.", "While one sign of carrier conducts, the coefficient depends on how the relaxation time changes with energy, and not on its length. The second set of values has scattering in proportion to the density of states, which in doped crystals missed measurements by more, nearly always falling short, and sometimes had the wrong sign.", "The highest power factor is sought among the dopings of 10¹⁷ to 10²¹ per cm³ that give the coefficient the carriers' own sign, and leave the Fermi level within 0.5 eV of the gap.", "Doping only moves the Fermi level in the static crystal's bands, which is crude at 10²¹ per cm³. Phonon drag and polarons are left out, and whether the crystal can be so doped or so heated isn't calculated."], "caution": "Some of these results are doubtful; see the notes after them.", "values": {"net_doping_per_cm3": [1e+18, 1e+19, 1e+20, 1e+21], "seebeck_coefficient_microvolt_per_K": {"300 K": [-478, -282, -112, -26], "600 K": [-570, -373, -187, -50], "900 K": [-468, -423, -235, -73]}, "seebeck_coefficient_with_scattering_by_density_of_states_microvolt_per_K": {"300 K": [-427, -234, -70, -18], "600 K": [-512, -315, -130, -27], "900 K": [-501, -365, -176, -36]}, "seebeck_coefficient_by_axis_microvolt_per_K": {"best conducting": {"300 K": [-474, -279, -108, -22], "600 K": [-564, -367, -181, -44], "900 K": [-470, -416, -227, -65]}, "second": {"300 K": [-484, -288, -116, -38], "600 K": [-582, -386, -201, -68], "900 K": [-519, -443, -254, -93]}, "third": {"300 K": [-502, -306, -130, -26], "600 K": [-594, -397, -207, -50], "900 K": [-372, -439, -252, -74]}}, "conductivity_over_relaxation_time_1e18_per_ohm_m_s": {"300 K": [0.05, 0.5, 4.7, 31], "600 K": [0.045, 0.45, 4.3, 29], "900 K": [0.065, 0.4, 3.8, 27]}, "conductivity_over_relaxation_time_by_axis_1e18_per_ohm_m_s": {"best conducting": {"300 K": [0.12, 1.1, 11, 61], "600 K": [0.1, 0.99, 9.3, 57], "900 K": [0.14, 0.85, 8.0, 53]}, "second": {"300 K": [0.024, 0.24, 2.4, 21], "600 K": [0.023, 0.23, 2.3, 20], "900 K": [0.036, 0.22, 2.2, 19]}, "third": {"300 K": [0.011, 0.12, 1.3, 11], "600 K": [0.013, 0.13, 1.3, 11], "900 K": [0.022, 0.12, 1.2, 9.8]}}, "undoped_seebeck_coefficient_microvolt_per_K": {"600 K": -470, "900 K": -326}, "undoped_seebeck_coefficient_with_scattering_by_density_of_states_microvolt_per_K": {"600 K": -738, "900 K": -496}, "undoped_seebeck_coefficient_by_axis_microvolt_per_K": {"best conducting": {"600 K": -468, "900 K": -332}, "second": {"600 K": -555, "900 K": -428}, "third": {"600 K": -354, "900 K": -149}}, "undoped_conductivity_over_relaxation_time_1e18_per_ohm_m_s": {"600 K": 0.0014, "900 K": 0.044}, "undoped_conductivity_over_relaxation_time_by_axis_1e18_per_ohm_m_s": {"best conducting": {"600 K": 0.0031, "900 K": 0.093}, "second": {"600 K": 0.00071, "900 K": 0.023}, "third": {"600 K": 0.00045, "900 K": 0.017}}, "undoped_carriers_of_each_sign_per_cm3": {"600 K": 2.5e+16, "900 K": 8.6e+17}, "fermi_level_above_the_conduction_band_bottom_eV": {"300 K": [-0.08, -0.02, 0.08, 0.31], "600 K": [-0.22, -0.1, 0.04, 0.31], "900 K": [-0.35, -0.2, -0.01, 0.29]}, "conductivity_mass_in_electron_masses": {"300 K": [0.56, 0.56, 0.6, 0.91], "600 K": [0.62, 0.63, 0.66, 0.96], "900 K": [0.71, 0.71, 0.74, 1.0]}, "seebeck_mass_in_electron_masses": {"300 K": [0.89, 0.89, 0.89, 0.87], "600 K": [0.91, 0.91, 0.92, 0.84], "900 K": [0.92, 0.92, 0.93, 0.84]}, "highest_power_factor_over_relaxation_time_1e10_W_per_m_K2_s": {"300 K": 6.0, "600 K": 16, "900 K": 24}, "doping_at_that_power_factor_per_cm3": {"300 K": 6e+19, "600 K": 2e+20, "900 K": 3e+20}, "seebeck_coefficient_at_that_power_factor_microvolt_per_K": {"300 K": -141, "600 K": -144, "900 K": -162}, "gap_of_these_bands_eV": 0.91}, "structure": {"cell": {"a": 4.102, "b": 7.622, "c": 8.078, "alpha": 67.22, "beta": 84, "gamma": 81}, "sites": [["In", "1a", 0, 0, 0], ["In", "1a", 0.4339, 0.4613, 0.7293], ["Se", "1a", 0.2597, 0.8247, 0.5396], ["Se", "1a", 0.4144, 0.5359, 0.2465], ["Se", "1a", 0.4706, 0.2672, 0.5252], ["Se", "1a", 0.5559, 0.9015, 0.8641], ["Se", "1a", 0.9059, 0.3609, 0.9621], ["Se", "1a", 0.9793, 0.7258, 0.347]], "relaxed_in": "r²SCAN+rVV10", "starting_structure": "a calculated one from the Alexandria database"}, "ground_state": {"method": "r²SCAN+rVV10", "program": "dft", "energy_above_hull_meV_per_atom": 85, "magnetic_order": "none"}, "notes_on_the_results": {"notes": ["The undoped crystal's own electrons and holes change the coefficient by 10 μV/K or more up to 10¹⁸ per cm³ at 900 K, and the second set's often at heavier doping and lower temperature too. Those values hang on the gap, and on giving electrons and holes the same relaxation time. r²SCAN usually makes a gap too narrow. HSE06 gives these bands a gap of 1.40 eV.", "The bands have a gap of 0.91 eV, against a gap of 0.92 eV without spin–orbit coupling.", "Within 0.3 eV of their bottom, the conduction bands have minima at the zone-boundary point k = (0, 0, 0.5) (one valley). Here k is in the reciprocal axes of the conventional cell. Valleys with a barrier of under 15 meV between them count as one.", "The undoped values hang on the gap, and the coefficient above all on the assumption that electrons and holes have the same relaxation time. At 600 K they hold only for a perfect crystal, since a real one's defects can outnumber so few carriers. At 300 K the gap is too wide for the sums to give them.", "The remaining notes are on the crystal's structure and ground state.", "Another structure of this formula, one from Alexandria in space group P1 too but with its atoms arranged differently, lies 22 meV per atom below the crystal.", "At its size, the gap in r²SCAN+rVV10 is typically 20 to 40% too narrow, by our tests, and can be under half the real one."]}, "run_times": {"this_property": ["r²SCAN single point (8 atoms, 48 k-points): 16 s on 4 vCPUs (AMD EPYC).", "r²SCAN single point (8 atoms, 180 k-points): 14 s on 16 vCPUs (AMD EPYC).", "r²SCAN single point with band energies (8 atoms, 96 k-points, bands at 298 k-points): 22 s on 16 vCPUs (AMD EPYC).", "r²SCAN single point with band energies (8 atoms, 96 k-points, bands at 22 k-points): 32 s on 4 vCPUs (AMD EPYC).", "r²SCAN+SOC single point with band energies, 3 runs (8 atoms, 96 k-points): from 47 s (bands at 91 k-points) to 1.8 min (bands at 294 k-points) on 16 vCPUs (AMD EPYC), summing to 4.0 min.", "BoltzTraP2, band interpolation and Boltzmann transport (8 atoms, 12 bands, 577 irreducible k-points): 11 s on 4 vCPUs (AMD EPYC).", "BoltzTraP2, band interpolation and search for valleys (8 atoms, 12 bands, 577 irreducible k-points): 7 s on 4 vCPUs (AMD EPYC).", "Together these used 78 vCPU-minutes."]}}